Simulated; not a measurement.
{"formula": "La4PtAu3", "space_group": "Pmm2", "property": "electric field gradients and quadrupole couplings", "method": {"name": "r²SCAN", "program": "dft", "known_error": "These runs use's own PAW data, which differ from the ground state's."}, "notes": ["The gradients are for atoms at rest. Vzz is the tensor's principal value of largest size. A coupling is the size of eQVzz/h, for the isotope's tabulated quadrupole moment Q (Stone, IAEA, INDC(NDS)-0833, 2021). A site's number counts its element's sites in the structure's order.", "Spin–orbit coupling is left out, which can move the gradients at and beside Pt and Au. In our tests it moved some heavy elements' by next to nothing, and Bi's in Bi₂Se₃ by over half.", "We haven't compared a gradient at Pt with measurement, so the known error doesn't cover it."], "caution": "Some of these results are doubtful; see the notes after them.", "structure": {"cell": {"a": 3.991, "b": 4.754, "c": 11.424}, "sites": [["La", "1a", 0, 0, 0], ["La", "1b", 0, 0.5, 0.2807], ["La", "1c", 0.5, 0, 0.5189], ["La", "1d", 0.5, 0.5, 0.7796], ["Pt", "1a", 0, 0, 0.7361], ["Au", "1b", 0, 0.5, 0.5571], ["Au", "1c", 0.5, 0, 0.2324], ["Au", "1d", 0.5, 0.5, 0.0572]], "relaxed_in": "r²SCAN", "starting_structure": "a calculated one from the Alexandria database"}, "values": {"sites": {"La1": {"Vzz_1e21_V_per_m2": -4.45, "asymmetry": 0.5, "isotope": "139La", "quadrupole_coupling_size_MHz": 22.2, "highest_NQR_line_MHz": 4.63}, "La2": {"Vzz_1e21_V_per_m2": -2.64, "asymmetry": 0.75, "isotope": "139La", "quadrupole_coupling_size_MHz": 13.2, "highest_NQR_line_MHz": 2.65}, "La3": {"Vzz_1e21_V_per_m2": -2.58, "asymmetry": 0.3, "isotope": "139La", "quadrupole_coupling_size_MHz": 12.9, "highest_NQR_line_MHz": 2.73}, "La4": {"Vzz_1e21_V_per_m2": 4.33, "asymmetry": 0.48, "isotope": "139La", "quadrupole_coupling_size_MHz": 21.5, "highest_NQR_line_MHz": 4.51}, "Pt": {"Vzz_1e21_V_per_m2": 12.8, "asymmetry": 0.6}, "Au1": {"Vzz_1e21_V_per_m2": 15.2, "asymmetry": 0.2, "Vzz_axis": "along a", "isotope": "197Au", "quadrupole_coupling_size_MHz": 201, "highest_NQR_line_MHz": 101}, "Au2": {"Vzz_1e21_V_per_m2": 21.5, "asymmetry": 0.57, "Vzz_axis": "along a", "isotope": "197Au", "quadrupole_coupling_size_MHz": 285, "highest_NQR_line_MHz": 150}, "Au3": {"Vzz_1e21_V_per_m2": 18.6, "asymmetry": 0.28, "Vzz_axis": "along a", "isotope": "197Au", "quadrupole_coupling_size_MHz": 246, "highest_NQR_line_MHz": 125}}}, "ground_state": {"method": "r²SCAN", "program": "dft", "energy_above_hull_meV_per_atom": 4, "magnetic_order": "none"}, "notes_on_the_results": {"notes": ["By Löwdin's projections in the DFT code, Au1's d orbitals hold 9.55 electrons, and dxy + dx²−y² − (dxz + dyz)/2 − dz² is −0.01, with z along the axis of Vzz; Au2's d orbitals hold 9.57 electrons, and dxy + dx²−y² − (dxz + dyz)/2 − dz² is −0.01, with z along the axis of Vzz; Au3's d orbitals hold 9.56 electrons, and dxy + dx²−y² − (dxz + dyz)/2 − dz² is −0.02, with z along the axis of Vzz. These counts move charge from anions to cations, so they compare only between sites with like neighbours, and to about 0.03 electron. A positive imbalance makes Vzz more positive, but uneven p orbitals, which aren't counted, often outweigh it.", "The gradient at Pt is what is left of large parts that cancel.", "The gradient at Au1, Au2 and Au3 is less sure than the known error says. Those of linear gold(I) were 11 to 38% too small, and those of square-planar gold(III) up to 1.9 mm/s off, most of all where the measured one is near zero.", "At La1, La2, La3, La4 and Pt, a coarser mesh of k-points may change the gradient by up to a quarter, or by 0.04 × 10²¹ V/m² where it is small."]}, "run_times": {"this_property": ["r²SCAN single point with electric field gradients (8 atoms, 1,800 k-points): 80 s on 16 vCPUs (Intel Xeon).", "r²SCAN single point with electric field gradients on a coarser k-mesh as a check (8 atoms, 864 k-points): 2.3 min on 4 vCPUs (Intel Xeon).", "r²SCAN single point (8 atoms, 432 k-points): 65 s on 4 vCPUs (AMD EPYC).", "Together these used 35 vCPU-minutes."]}}